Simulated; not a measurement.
{"formula": "Mg6SiO8", "space_group": "Fm-3m", "property": "quasiparticle band gap", "method": {"name": "G₀W₀ from r²SCAN, without phonons or spin–orbit coupling", "program": "dft", "known_error": "In our tests on 11 crystals to which it gave over 7 eV, G₀W₀ from r²SCAN missed the measured band gap by 0.45 eV on average and by up to 0.9, and was too wide in all five oxides and too narrow in three of four fluorides."}, "notes": ["Excitons absorb light below this gap: by some tens of meV in a covalent semiconductor, by up to several tenths of an eV in an oxide, and by 1 to 4 eV where molecular ions or separate groups, such as NO₂⁻ or VO₄³⁻, hold them.", "The DFT code gives the quasiparticle levels, and our own scripts extrapolate them in plane waves and k-points and interpolate them onto a denser mesh of k-points.", "Coordinates of k are in the reciprocal axes of the conventional cell."], "caution": "Some of these results are doubtful; see the notes after them.", "structure": {"cell": {"a": 8.307}, "sites": [["Mg", "24d", 0, 0.25, 0.25], ["Si", "4a", 0, 0, 0], ["O", "8c", 0.25, 0.25, 0.25], ["O", "24e", 0.2188, 0, 0]], "relaxed_in": "r²SCAN", "starting_structure": "a calculated one from the Alexandria database"}, "values": {"band_gap_eV": 8.43, "gap_type": "indirect, but nearly direct", "valence_top_at": "near k = (0.24, 0.24, 0.05)", "conduction_bottom_at": "Γ", "least_direct_gap_eV": 8.45, "least_direct_gap_at": "Γ", "numerical_error_eV": 0.1, "quasiparticle_weight_at_valence_top": 0.82, "quasiparticle_weight_at_conduction_bottom": 0.87, "gap_between_the_same_states_in_r²SCAN_eV": 5.86, "gap_between_the_same_states_with_bare_exchange_eV": 15.4}, "ground_state": {"method": "r²SCAN", "program": "dft", "energy_above_hull_meV_per_atom": 45, "band_gap_eV": 5.86, "magnetic_order": "none"}, "notes_on_the_results": {"notes": ["Those differ slightly, which adds to the error of any difference between the runs, and can by itself fail a check.", "At their nearest, the two edges' k-points lie 0.26 Å⁻¹ apart.", "Other k-points, in another valley or along a flat band, lie so near an edge in energy that whether the gap is direct is too close to tell. Taken at face value, the valence band is 0.02 eV lower at Γ than at a point near k = (0.24, 0.24, 0.05).", "On 64 k-points, with the screening and the empty bands cut off at 100 eV, G₀W₀'s gap is an unconverged 7.79 eV. Extrapolating the mesh, from 16 and 64 points, changes that by −0.01 eV. Extrapolating the basis, by runs with harder PAW files and cutoffs of up to 260 eV on a coarser mesh, and by a remainder that is fitted to higher cutoffs in small cells, changes it by +0.66 eV. An edge lies between the mesh's points, where the correction is interpolated. The numerical error is about ±0.10 eV, mostly from the basis.", "Leaving out phonons usually makes so wide a gap wider than the real one, but G₀W₀ itself can fall short here, and the two errors then partly cancel: against measured gaps with the phonons' narrowing removed, G₀W₀ from r²SCAN was 0.3 eV too narrow in MgO and 0.9 in LiF."]}, "run_times": {"this_property": ["G₀W₀@r²SCAN quasiparticle energies with their ground state, 3 runs (15 atoms, 381 bands, 100 eV screening cutoff): from 7 s (4 k-points) to 23 s (4×4×4 k-mesh) on 4 vCPUs (AMD EPYC), summing to 38 s.", "G₀W₀@r²SCAN quasiparticle energies with their ground state, 3 runs (15 atoms, 4 k-points): from 26 s (406 bands, 105 eV screening cutoff) to 3.7 min (1,420 bands, 260 eV screening cutoff) on 4 vCPUs (AMD EPYC), summing to 5.2 min.", "r²SCAN single point with band energies (15 atoms, 4×4×4 k-mesh, bands at 4 k-points): 4 s on 4 vCPUs (AMD EPYC).", "Together these used 24 vCPU-minutes."]}}